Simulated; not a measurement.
{"formula": "RbNaLiP", "space_group": "R3m", "property": "spin–orbit splittings at the band edges", "method": {"name": "r²SCAN with spin–orbit coupling", "program": "dft", "known_error": "In our tests on 11 semiconductors with no atom heavier than tellurium, r²SCAN's split-off energies were typically 5% under the measured ones (in Carrier and Wei, arXiv:cond-mat/0403409), while its gaps are usually too narrow, and its spin splittings have had only one test against measurement (Sakano et al., arXiv:1205.3005)."}, "notes": ["The bands, and so the gap, were made self-consistent with spin–orbit coupling, with no atom moved.", "Coordinates of k are in the reciprocal axes of the conventional cell."], "caution": "The crystal's structure or ground state is in some doubt; see the notes after the results.", "values": {"r²SCAN_gap_without_the_coupling_eV": 0.39, "r²SCAN_gap_with_the_coupling_eV": 0.37, "valence_top_at": "zone-boundary point k = (0, 0, 1.5)", "conduction_bottom_at": "Γ", "valence_spin_splitting_meV": 0, "valence_spin_splitting_coefficient_α_eV_Å": "under 0.05", "conduction_spin_splitting_meV": 0, "conduction_spin_splitting_coefficient_α_eV_Å": "under 0.05"}, "structure": {"cell": {"a": 4.614, "c": 18.267}, "sites": [["Rb", "3a", 0, 0, 0], ["Na", "3a", 0, 0, 0.1815], ["Li", "3a", 0, 0, 0.4629], ["P", "3a", 0, 0, 0.7972]], "relaxed_in": "r²SCAN+rVV10", "starting_structure": "a calculated one from the Alexandria database"}, "ground_state": {"method": "r²SCAN+rVV10", "program": "dft", "energy_above_hull_meV_per_atom": 58, "magnetic_order": "none"}, "notes_on_the_results": {"notes": ["Without the coupling, neither edge is a threefold level that lies clear of the other bands, so no split-off energy is given.", "Spins at the valence edge: the band's two branches lie within 1 meV of each other. Near the zone-boundary point k = (0, 0, 1.5) they have no splitting that is linear in k, or one with a coefficient under 0.05 eV Å.", "Spins at the conduction edge: the band's two branches lie within 1 meV of each other. Near Γ they have no splitting that is linear in k, or one with a coefficient under 0.05 eV Å. The fit gives about 0.025, which is too small to be resolved here.", "The remaining notes are on the crystal's structure and ground state.", "In r²SCAN+rVV10, a gap as narrow as this crystal's is often half the real one, or less."]}, "run_times": {"this_property": ["r²SCAN single point, 2 runs (4 atoms): 6 s (108 k-points) and 6 s (320 k-points) on 4 vCPUs (Intel Xeon).", "r²SCAN single point with band energies, 3 runs (4 atoms, 196 k-points): from 5 s (bands at 6 k-points) to 13 s (bands at 151 k-points) on 4 vCPUs (Intel Xeon), summing to 27 s.", "r²SCAN+SOC single point with band energies (4 atoms, 196 k-points, with a search for the band edges over many further k-points): 4 s on 16 vCPUs (AMD EPYC).", "Together these used 3.7 vCPU-minutes."]}}